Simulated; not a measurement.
{"material": "Tl(0001) on Al₂O₃(01−12) (corundum structure)", "family": "metal films on oxides and halides", "design": {"metal": "Tl(0001)", "substrate": "Al2O3(01-12)"}, "interface": "Tl(0001) on Al₂O₃(01−12) (corundum structure)", "metal_structure": "hcp", "model": "A clean film on a clean face, at 0 K. It is strained to a common cell with at least six of its atoms to a layer, and never to a smaller one or a multiple of that, even where the two lattices match, so it usually meets the face at many different sites. The work of adhesion is the work to part them, or twice the metal's surface energy if that is less. The contact angle follows from it by the Young–Dupré equation.", "method": "r²SCAN+rVV10 with PAW at 450 eV, in the DFT code. The learned potential PET-MAD searched for the face's reconstruction and the film's placing, and DFT relaxed the lowest that it found, with the ceramic's lower half held and the film's outer layers rigid. There is no dipole correction. Each material's crystal and surface energy, and an insulator's band edges, were calculated once beforehand, and aren't among this design's timed runs.", "check_against_measurements": {"summary": "The work of adhesion was compared with published wetting, mostly read at second hand (Harding 1970, Ogino 1973, Li 1992, Gladkikh 2015, and others). Nearly all is of liquid drops, whose works were divided by 0.78, the median ratio of the liquids' measured tensions to the calculated surface energies. On 46 pairs, changes were 0.73 J/m² off, against 0.84 for predicting none, but changes of substrate alone were no better than predicting none, and Fe, Co and Ni on silica came out about 1 J/m² too low. So the least change is supported only for a change of metal. A single contact angle, fitted to all pairs, does better, at 0.60. Pairs that reacted in the laboratory were left out, though some are allowed here, such as Ti on MgO. The angle was not scored, and the height and the barrier are unchecked. Three pairs that were found later, on Y₂O₃ and BaTiO₃, were missed by 0.4 to 0.6 J/m², and leave those figures nearly as they are. Only 16 of the listed crystals were compared, so the rest are unchecked, as are films of Sb, Bi and compounds.", "properties": {"work of adhesion": {"bar": "missed, with an error in a change of 0.73 J/m² where at most 0.45 was allowed, and 73% of signs right where 80% were needed", "least_change_taken_as_resolved": "0.8 J/m²"}}, "failed": {"a work of adhesion's change between two substrates": "an error in a change of 0.68 J/m², against a bar of 0.45 and 0.60 for predicting no change"}}, "work_of_adhesion_J_per_m2": 0.52, "work_to_part_J_per_m2": 0.52, "work_to_part_before_sides_relax_J_per_m2": 0.56, "work_to_part_by_PET_MAD_J_per_m2": 0.27, "given_back_as_sides_relax_J_per_m2": {"film": 0.01, "ceramic": 0.03}, "contact_angle_degrees": 84, "metal_surface_energy_J_per_m2": 0.47, "ceramic_surface_energy_mean_of_both_faces_J_per_m2": 2.17, "first_layer_above_highest_ceramic_atom_angstrom": 2.65, "first_layer_to_nearest_ceramic_atom": {"Tl–O": {"least_angstrom": 2.81, "mean_angstrom": 3.04, "film_atoms": 9, "film_atoms_near_the_least": 6, "near_means_within_angstrom": 0.35}, "Tl–Al": {"least_angstrom": 3.13, "mean_angstrom": 3.36, "film_atoms": 9, "film_atoms_near_the_least": 8, "near_means_within_angstrom": 0.35}}, "in_the_top_angstrom_of_a_cell_of_the_bare_face": "4 O and 2 Al", "area_angstrom2": 97.3, "film_principal_strains": [0.0485, -0.0216], "angle_as_laid_between_film_shortest_in_plane_bond_and_face_shortest_repeat_degrees": 28.3, "k_mesh": [3, 3, 1], "electron_barrier_with_HSE06_edges_eV": 3.7, "ceramic_HSE06_gap_on_its_mesh_eV": 8.16, "barrier_range_over_the_middle_atoms_eV": 0.11, "barrier_definition": "The bulk's HSE06 conduction edge, lined up on the electrostatic potential at the slab's middle atoms, less the slab's r²SCAN+rVV10 Fermi level. The range is the span of those atoms' line-ups. That span is between single sites of a thin, relaxed slab, and isn't the mean's error. In 173 test designs the innermost atoms alone moved the mean by at most about 0.25 eV.", "bulk_HSE06_and_r2SCAN_edges_seconds_on_16_CPUs": 27, "structure_relaxed_by_PET_MAD": {"cell_angstrom": [[0.0, 10.241, 0.0], [-9.504, -5.12, 0.0], [0.0, 0.0, 31.116]], "elements": ["O", "O", "O", "O", "O", "O", "O", "O", "Al", "Al", "Al", "Al", "Al", "Al", "Al", "Al", "O", "O", "O", "O", "O", "O", "O", "O", "Al", "Al", "Al", "Al", "Al", "Al", "Al", "Al", "O", "O", "O", "O", "O", "O", "O", "O", "O", "O", "O", "O", "O", "O", "O", "O", "Al", "Al", "Al", "Al", "Al", "Al", "Al", "Al", "O", "O", "O", "O", "O", "O", "O", "O", "Al", "Al", "Al", "Al", "Al", "Al", "Al", "Al", "O", "O", "O", "O", "O", "O", "O", "O", "O", "O", "O", "O", "O", "O", "O", "O", "Al", "Al", "Al", "Al", "Al", "Al", "Al", "Al", "O", "O", "O", "O", "O", "O", "O", "O", "Al", "Al", "Al", "Al", "Al", "Al", "Al", "Al", "O", "O", "O", "O", "O", "O", "O", "O", "Tl", "Tl", "Tl", "Tl", "Tl", "Tl", "Tl", "Tl", "Tl", "Tl", "Tl", "Tl", "Tl", "Tl", "Tl", "Tl", "Tl", "Tl", "Tl", "Tl", "Tl", "Tl", "Tl", "Tl", "Tl", "Tl", "Tl", "Tl", "Tl", "Tl", "Tl", "Tl", "Tl", "Tl", "Tl", "Tl"], "positions_angstrom": [[-3.142, 4.013, 5.5], [-3.142, -1.108, 5.5], [-7.894, -1.108, 5.5], [-7.894, 4.013, 5.5], [-3.987, 1.453, 5.5], [-3.987, 6.573, 5.5], [-8.739, -3.668, 5.5], [-8.739, 1.453, 5.5], [-2.511, 0.559, 5.905], [-2.511, 5.68, 5.905], [-7.263, 5.68, 5.905], [-7.263, 0.559, 5.905], [-4.618, 3.12, 5.905], [-4.618, -2.001, 5.905], [-9.37, -2.001, 5.905], [-9.37, 3.12, 5.905], [-0.93, 4.595, 6.42], [-0.93, 9.716, 6.42], [-5.682, -0.525, 6.42], [-5.682, 4.595, 6.42], [-1.447, 2.035, 6.42], [-1.447, 7.155, 6.42], [-6.199, -3.086, 6.42], [-6.199, 2.035, 6.42], [-2.361, 3.477, 7.186], [-2.361, 8.597, 7.186], [-7.113, -1.644, 7.186], [-7.113, 3.477, 7.186], [-4.768, 0.916, 7.186], [-4.768, 6.037, 7.186], [-0.016, 0.916, 7.186], [-0.016, 6.037, 7.186], [-3.11, 0.176, 7.635], [-3.11, 5.297, 7.635], [-7.862, 5.297, 7.635], [-7.862, 0.176, 7.635], [-4.019, 2.736, 7.635], [-4.019, 7.857, 7.635], [-8.772, -2.384, 7.635], [-8.772, 2.736, 7.635], [-0.738, 1.002, 8.912], [-0.738, 6.122, 8.912], [-5.49, 6.122, 8.912], [-5.49, 1.002, 8.912], [-1.639, 3.562, 8.912], [-1.639, 8.683, 8.912], [-6.391, -1.558, 8.912], [-6.391, 3.562, 8.912], [-4.75, 2.791, 9.304], [-4.75, -2.33, 9.304], [-9.502, -2.33, 9.304], [-9.502, 2.791, 9.304], [-2.378, 0.23, 9.304], [-2.378, 5.351, 9.304], [-7.13, 5.351, 9.304], [-7.13, 0.23, 9.304], [-3.296, 1.672, 9.998], [-3.296, 6.793, 9.998], [-8.048, -3.448, 9.998], [-8.048, 1.672, 9.998], [-3.832, 4.233, 9.998], [-3.832, -0.888, 9.998], [-8.584, -0.888, 9.998], [-8.584, 4.233, 9.998], [-4.75, 0.556, 10.688], [-4.753, 5.677, 10.685], [-9.503, -4.564, 10.69], [-9.501, 0.556, 10.686], [-2.377, 3.116, 10.686], [-2.378, 8.238, 10.686], [-7.131, -2.004, 10.69], [-7.13, 3.116, 10.688], [-0.737, 2.346, 11.093], [-0.738, 7.466, 11.091], [-5.491, -2.774, 11.09], [-5.49, 2.345, 11.091], [-1.636, 4.905, 11.09], [-1.638, -0.215, 11.092], [-6.389, -0.216, 11.091], [-6.392, 4.905, 11.091], [-3.107, 3.178, 12.374], [-3.108, 8.296, 12.372], [-7.854, -1.942, 12.383], [-7.857, 3.171, 12.376], [-4.023, 0.614, 12.378], [-4.021, 5.736, 12.368], [-8.782, -4.507, 12.38], [-8.773, 0.614, 12.374], [-2.367, 4.993, 12.798], [-2.364, -0.127, 12.807], [-7.114, -0.133, 12.803], [-7.128, 4.992, 12.804], [-4.765, 2.428, 12.805], [-4.767, 7.555, 12.803], [-0.005, 2.425, 12.809], [-0.009, 7.557, 12.801], [-0.934, 3.864, 13.588], [-0.934, 8.981, 13.59], [-5.684, -1.255, 13.592], [-5.682, 3.864, 13.582], [-1.448, 1.306, 13.592], [-1.444, 6.422, 13.586], [-6.196, 6.423, 13.579], [-6.199, 1.304, 13.59], [-2.488, 2.787, 14.1], [-2.491, 7.902, 14.096], [-7.237, -2.337, 14.131], [-7.238, 2.79, 14.117], [-4.638, 0.226, 14.117], [-4.646, 5.346, 14.09], [-9.394, -4.894, 14.135], [-9.391, 0.222, 14.097], [-3.154, 4.456, 14.512], [-3.15, -0.674, 14.516], [-7.901, -0.661, 14.524], [-7.896, 4.454, 14.508], [-3.976, 1.894, 14.513], [-3.977, 7.008, 14.51], [-8.737, -3.218, 14.513], [-8.733, 1.891, 14.514], [-15.939, 1.854, 17.34], [-9.771, 5.327, 17.449], [-15.933, 8.767, 17.371], [-12.962, 3.713, 17.358], [-9.636, 12.246, 17.208], [-16.175, 5.276, 17.095], [-12.667, 10.5, 17.259], [-9.661, 8.655, 17.255], [-12.912, 7.083, 17.429], [-17.264, 3.676, 20.069], [-10.908, 7.083, 20.184], [-17.271, 0.253, 20.107], [-14.178, 5.422, 20.148], [-10.974, 3.653, 20.167], [-17.28, 7.088, 20.085], [-14.132, 1.974, 20.16], [-10.901, 10.484, 20.156], [-14.084, 8.842, 20.186], [-16.03, 1.976, 22.858], [-9.694, 5.39, 22.858], [-16.03, 8.803, 22.858], [-12.862, 3.683, 22.858], [-9.694, 12.217, 22.858], [-16.03, 5.39, 22.858], [-12.862, 10.51, 22.858], [-9.694, 8.803, 22.858], [-12.862, 7.096, 22.858], [-17.086, 3.683, 25.616], [-10.75, 7.096, 25.616], [-17.086, 0.269, 25.616], [-13.918, 5.39, 25.616], [-10.75, 3.683, 25.616], [-17.086, 7.096, 25.616], [-13.918, 1.976, 25.616], [-10.75, 10.51, 25.616], [-13.918, 8.803, 25.616]]}, "structure_relaxed_by_DFT": {"cell_angstrom": [[0.0, 10.241, 0.0], [-9.504, -5.12, 0.0], [0.0, 0.0, 31.116]], "elements": ["O", "O", "O", "O", "O", "O", "O", "O", "Al", "Al", "Al", "Al", "Al", "Al", "Al", "Al", "O", "O", "O", "O", "O", "O", "O", "O", "Al", "Al", "Al", "Al", "Al", "Al", "Al", "Al", "O", "O", "O", "O", "O", "O", "O", "O", "O", "O", "O", "O", "O", "O", "O", "O", "Al", "Al", "Al", "Al", "Al", "Al", "Al", "Al", "O", "O", "O", "O", "O", "O", "O", "O", "Al", "Al", "Al", "Al", "Al", "Al", "Al", "Al", "O", "O", "O", "O", "O", "O", "O", "O", "O", "O", "O", "O", "O", "O", "O", "O", "Al", "Al", "Al", "Al", "Al", "Al", "Al", "Al", "O", "O", "O", "O", "O", "O", "O", "O", "Al", "Al", "Al", "Al", "Al", "Al", "Al", "Al", "O", "O", "O", "O", "O", "O", "O", "O", "Tl", "Tl", "Tl", "Tl", "Tl", "Tl", "Tl", "Tl", "Tl", "Tl", "Tl", "Tl", "Tl", "Tl", "Tl", "Tl", "Tl", "Tl", "Tl", "Tl", "Tl", "Tl", "Tl", "Tl", "Tl", "Tl", "Tl", "Tl", "Tl", "Tl", "Tl", "Tl", "Tl", "Tl", "Tl", "Tl"], "positions_angstrom": [[-3.142, 4.013, 5.5], [-3.142, -1.108, 5.5], [-7.894, -1.108, 5.5], [-7.894, 4.013, 5.5], [-3.987, 1.453, 5.5], [-3.987, 6.573, 5.5], [-8.739, -3.668, 5.5], [-8.739, 1.453, 5.5], [-2.511, 0.559, 5.905], [-2.511, 5.68, 5.905], [-7.263, 5.68, 5.905], [-7.263, 0.559, 5.905], [-4.618, 3.12, 5.905], [-4.618, -2.001, 5.905], [-9.37, -2.001, 5.905], [-9.37, 3.12, 5.905], [-0.93, 4.595, 6.42], [-0.93, 9.716, 6.42], [-5.682, -0.525, 6.42], [-5.682, 4.595, 6.42], [-1.447, 2.035, 6.42], [-1.447, 7.155, 6.42], [-6.199, -3.086, 6.42], [-6.199, 2.035, 6.42], [-2.361, 3.477, 7.186], [-2.361, 8.597, 7.186], [-7.113, -1.644, 7.186], [-7.113, 3.477, 7.186], [-4.768, 0.916, 7.186], [-4.768, 6.037, 7.186], [-0.016, 0.916, 7.186], [-0.016, 6.037, 7.186], [-3.11, 0.176, 7.635], [-3.11, 5.297, 7.635], [-7.862, 5.297, 7.635], [-7.862, 0.176, 7.635], [-4.019, 2.736, 7.635], [-4.019, 7.857, 7.635], [-8.772, -2.384, 7.635], [-8.772, 2.736, 7.635], [-0.738, 1.002, 8.912], [-0.738, 6.122, 8.912], [-5.49, 6.122, 8.912], [-5.49, 1.002, 8.912], [-1.639, 3.562, 8.912], [-1.639, 8.683, 8.912], [-6.391, -1.558, 8.912], [-6.391, 3.562, 8.912], [-4.75, 2.791, 9.304], [-4.75, -2.33, 9.304], [-9.502, -2.33, 9.304], [-9.502, 2.791, 9.304], [-2.378, 0.23, 9.304], [-2.378, 5.351, 9.304], [-7.13, 5.351, 9.304], [-7.13, 0.23, 9.304], [-3.296, 1.672, 9.998], [-3.296, 6.793, 9.998], [-8.048, -3.448, 9.998], [-8.048, 1.672, 9.998], [-3.832, 4.233, 9.998], [-3.832, -0.888, 9.998], [-8.584, -0.888, 9.998], [-8.584, 4.233, 9.998], [-4.75, 0.553, 10.695], [-4.753, 5.674, 10.692], [-9.503, -4.566, 10.699], [-9.502, 0.554, 10.694], [-2.376, 3.113, 10.694], [-2.378, 8.236, 10.693], [-7.131, -2.007, 10.698], [-7.13, 3.115, 10.695], [-0.735, 2.344, 11.082], [-0.736, 7.464, 11.081], [-5.488, -2.776, 11.079], [-5.488, 2.343, 11.079], [-1.639, 4.904, 11.079], [-1.641, -0.217, 11.082], [-6.392, -0.217, 11.08], [-6.395, 4.904, 11.08], [-3.105, 3.173, 12.366], [-3.106, 8.293, 12.365], [-7.851, -1.946, 12.376], [-7.855, 3.17, 12.368], [-4.024, 0.612, 12.37], [-4.022, 5.732, 12.361], [-8.784, -4.508, 12.377], [-8.775, 0.611, 12.368], [-2.37, 4.989, 12.797], [-2.365, -0.129, 12.806], [-7.119, -0.139, 12.801], [-7.133, 4.988, 12.804], [-4.762, 2.426, 12.799], [-4.763, 7.552, 12.802], [0.002, 2.419, 12.808], [-0.004, 7.555, 12.801], [-0.932, 3.867, 13.562], [-0.933, 8.984, 13.572], [-5.683, -1.252, 13.569], [-5.68, 3.865, 13.559], [-1.449, 1.309, 13.572], [-1.444, 6.424, 13.566], [-6.196, 6.424, 13.557], [-6.199, 1.306, 13.564], [-2.483, 2.787, 14.104], [-2.486, 7.903, 14.1], [-7.228, -2.339, 14.143], [-7.23, 2.791, 14.122], [-4.647, 0.226, 14.117], [-4.652, 5.347, 14.093], [-9.399, -4.891, 14.156], [-9.4, 0.224, 14.101], [-3.148, 4.465, 14.489], [-3.147, -0.66, 14.494], [-7.896, -0.649, 14.499], [-7.889, 4.466, 14.489], [-3.984, 1.904, 14.491], [-3.983, 7.02, 14.487], [-8.742, -3.204, 14.498], [-8.736, 1.902, 14.493], [-16.001, 1.914, 17.142], [-9.804, 5.326, 17.255], [-16.036, 8.852, 17.165], [-12.979, 3.712, 17.231], [-9.738, 12.225, 17.119], [-16.191, 5.357, 16.929], [-12.805, 10.512, 17.168], [-9.71, 8.69, 17.073], [-12.935, 7.1, 17.26], [-17.199, 3.7, 19.781], [-10.826, 7.09, 19.876], [-17.214, 0.264, 19.82], [-14.123, 5.406, 19.857], [-10.908, 3.656, 19.883], [-17.229, 7.08, 19.805], [-14.114, 1.96, 19.878], [-10.889, 10.475, 19.867], [-14.075, 8.803, 19.887], [-16.031, 1.967, 22.445], [-9.694, 5.381, 22.445], [-16.031, 8.794, 22.445], [-12.863, 3.674, 22.445], [-9.694, 12.208, 22.445], [-16.031, 5.381, 22.445], [-12.863, 10.501, 22.445], [-9.694, 8.794, 22.445], [-12.863, 7.087, 22.445], [-17.087, 3.674, 25.203], [-10.75, 7.087, 25.203], [-17.087, 0.26, 25.203], [-13.919, 5.381, 25.203], [-10.75, 3.674, 25.203], [-17.087, 7.087, 25.203], [-13.919, 1.967, 25.203], [-10.75, 10.501, 25.203], [-13.919, 8.794, 25.203]]}, "run_times": ["search of a film's placings with PET-MAD (156 atoms): 70 s on 16 vCPUs (AMD EPYC).", "r²SCAN+rVV10 relaxation of a slab, 5 runs (36 to 156 atoms): 57 to 447 s each on 16 vCPUs (AMD EPYC, Intel Xeon).", "r²SCAN+rVV10 levels of a slab (156 atoms): 113 s on 16 vCPUs (Intel Xeon)."]}